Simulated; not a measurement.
{"formula": "K2PaCl4F2", "space_group": "C2/m", "property": "effective masses", "method": {"name": "r²SCAN+rVV10 without spin–orbit coupling or phonons, as the bare bands' conductivity masses, averaged over each edge's carriers at 300 K", "program": "The DFT code and BoltzTraP2 26.3.1"}, "notes": ["A carrier's mass is the harmonic mean over directions.", "The distance to the next band is the least at one k-point, among the states within 0.1 eV of the edge.", "A density-of-states mass is that of one band with both spins which would hold as many carriers.", "The moments are held in their order, which a real crystal may have lost at 300 K. Another order, even of nearly the same energy, can halve or double a heavy mass.", "Values are capped at 50 mₑ. A heavier mass is only rough, and the interpolation's noise can make it far too light.", "In reality an actinide's 5f bands are much changed by spin–orbit coupling and by correlation, which are left out, so the figures for any edge that is made of them are only a rough guide.", "Coordinates of k are in the reciprocal axes of the conventional cell.", "The remaining notes are on the crystal's structure and ground state.", "Few compounds of Pa have been made, so a missing competing phase is likelier than usual.", "A partly filled 5f shell has several states in r²SCAN, and a calculation can end in one that is up to 0.1 eV per atom above the lowest, with another gap and another ranking of the magnetic orders.", "r²SCAN puts the filled 5f levels of protactinium too high and the empty ones too low, so the real gap may be much wider than r²SCAN's, as it was by 1.5 to 2 eV in our tests of three dioxides.", "With spin–orbit coupling a gap in r²SCAN+rVV10 is usually too narrow, so it needn't be nearer the real one than the gap without.", "r²SCAN+rVV10 can choose the wrong magnetic order, or give one to a crystal that really has none."], "caution": "Some of these results are doubtful; see the notes after them.", "values": {"electron_mass_mₑ": 8.8, "electron_masses_by_direction_mₑ": {"along b": 3.0, "at 5° from c": "over 50", "at 5° from the normal to the bc plane": "over 50"}, "electron_density_of_states_mass_mₑ": 11, "effective_density_of_conduction_states_at_300_K_per_cm3": 8.8e+20, "conduction_bottom_at": "zone-boundary point k = (0.5, 0.5, 0)", "distance_to_the_next_conduction_band_of_its_spin_eV": 0.01, "distance_to_the_conduction_bottom_of_the_other_spin_eV": 0.4, "hole_mass_mₑ": "over 50", "hole_masses_by_direction_mₑ": {"along c": "over 50", "along b": "over 50", "normal to the bc plane": "over 50"}, "hole_density_of_states_mass_mₑ": 22, "effective_density_of_valence_states_at_300_K_per_cm3": 2.6e+21, "valence_top_at": "zone-boundary point k = (0.5, 0.5, 0)", "distance_to_the_next_valence_band_of_its_spin_eV": "over 3", "distance_to_the_valence_top_of_the_other_spin_eV": "over 3"}, "structure": {"cell": {"a": 11.266, "b": 7.495, "c": 5.392, "beta": 99.83}, "sites": [["K", "4i", 0.3339, 0, 0.6827], ["Pa", "2a", 0, 0, 0], ["Cl", "8j", 0.1097, 0.2634, 0.7868], ["F", "4i", 0.146, 0, 0.3034]], "relaxed_in": "r²SCAN+rVV10", "starting_structure": "a calculated one from the Alexandria database"}, "ground_state": {"method": "r²SCAN+rVV10", "program": "dft", "energy_above_hull_meV_per_atom": 31, "magnetic_order": "ferromagnetic", "kind_of_order_is_decided_in_this_method": false}, "notes_on_the_results": {"notes": ["Electrons, whose edge lies at the zone-boundary point k = (0.5, 0.5, 0): 3.03 mₑ along b, 98 at 5° from c and 520 at 5° from the normal to the bc plane, with a harmonic mean of 8.78. Their density-of-states mass, that of one band with both spins which would hold as many carriers as all their valleys do, is 10.7 mₑ. At the edge's own wavevector, the next band of its spin lies 0.14 eV higher. Among the states within 0.1 eV of the edge, that vertical distance falls to about 0.01 eV. The other spin's edge lies about 0.40 eV higher.", "Holes, whose edge lies at the zone-boundary point k = (0.5, 0.5, 0): 78 mₑ along c, 1300 along b and 3200 normal to the bc plane, with a harmonic mean of 220. Their density-of-states mass, that of one band with both spins which would hold as many carriers as all their valleys do, is 21.8 mₑ. At the edge's own wavevector, the next band of its spin lies 3.61 eV lower. Among the states within 0.1 eV of the edge, that vertical distance falls to about 3.26 eV. The other spin's edge lies about 3.31 eV lower.", "The gap of these bands, 1.25 eV, is well under HSE06's, 3.34, so their edges may be other states than the real ones, or have other shapes.", "The remaining notes are on the crystal's structure and ground state.", "The ground state's moments on protactinium are the spins alone, without the orbital moments that spin–orbit coupling brings. The real moments on protactinium, and their order, may be quite different, or they may vanish.", "The magnetic order is undecided, since the lowest states are too close to rank with confidence.", "The gap depends on the order: in r²SCAN+rVV10 and on the same k-points, another state, with opposed spins and no net moment, has a gap that is 0.06 eV wider."], "on_the_method": {"known_error": "We have no test on magnets or on bands as narrow as its electrons' and holes', whose masses depend strongly on the functional, and whose real carriers often hop as small polarons."}}, "run_times": {"this_property": ["r²SCAN+rVV10 single point with band energies, 5 runs (9 atoms, 252 k-points, spin-polarised): from 10 s (bands at 2 k-points) to 34 s (bands at 320 k-points) on 16 vCPUs (Intel Xeon), summing to 2.0 min.", "BoltzTraP2, band interpolation and Boltzmann transport (9 atoms, 7 bands, 339 irreducible k-points): 5 s on 4 vCPUs (Intel Xeon).", "Together these used 32 vCPU-minutes."]}}